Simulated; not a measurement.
{"formula": "Ag6Au", "space_group": "R-3m", "property": "Bader charges", "method": {"name": "r²SCAN, with Bader's analysis of the density", "program": "our DFT code", "known_error": "In our tests on over 100 crystals, our DFT code's and VASP's mean charges of an element differed by 0.01 e in the median, and by about 0.3 e at most, in perchlorates, where our DFT code's match a calculation with all the electrons."}, "notes": ["Sites are numbered by element in the order of the structure's list, and are given only where an element's atoms differ by 0.05 e or more.", "A Bader charge is not an oxidation state: in a salt it's usually smaller, and in an alloy it also counts how the atoms share the space.", "Our own script averages the atoms' charges, and gives any maximum of the density on a bond between two like atoms of a non-metal or metalloid to those atoms.", "Electrons between the atoms, as in an electride, count as an atom's unless the density has a maximum there.", "The values leave out spin–orbit coupling."], "structure": {"cell": {"a": 4.615, "c": 19.851}, "sites": [["Ag", "6c", 0, 0, 0.1426], ["Ag", "6c", 0, 0, 0.2854], ["Ag", "6c", 0, 0, 0.4289], ["Au", "3a", 0, 0, 0]], "relaxed_in": "r²SCAN", "starting_structure": "a calculated one from the Alexandria database"}, "values": {"mean_charges_e": {"Ag": 0.06, "Au": -0.37}, "charges_of_unlike_sites_e": {"Ag1": 0.04, "Ag2": 0.1, "Ag3": 0.05}, "mean_basin_volumes_Å3": {"Ag": 17.0, "Au": 20.1}}, "ground_state": {"method": "r²SCAN", "program": "our DFT code", "energy_above_hull_meV_per_atom": 34, "magnetic_order": "none"}, "run_times": {"this_property": ["Our DFT code, r²SCAN single point with Bader charges (7 atoms, 864 k-points): 21 s on 4 vCPUs (AMD EPYC)."]}}